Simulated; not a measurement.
{"formula": "Ga5Al6", "space_group": "C2/m", "property": "electric field gradients and quadrupole couplings", "method": {"name": "r²SCAN", "program": "dft", "known_error": "In our tests on 74 crystals, 83 quadrupole couplings of various elements lay typically 10% from the measured ones, and within 25% four times in five, though small ones can be far off."}, "notes": ["The gradients are for atoms at rest. Vzz is the tensor's principal value of largest size. A coupling is the size of eQVzz/h, for the isotope's tabulated quadrupole moment Q (Stone, IAEA, INDC(NDS)-0833, 2021). A site's number counts its element's sites in the structure's order."], "caution": "Some of these results are doubtful; see the notes after them.", "structure": {"cell": {"a": 7.932, "b": 10.348, "c": 4.912, "beta": 109.56}, "sites": [["Ga", "2a", 0, 0, 0], ["Ga", "4g", 0, 0.2858, 0], ["Ga", "4h", 0, 0.1448, 0.5], ["Al", "4i", 0.2975, 0, 0.8291], ["Al", "8j", 0.1971, 0.3639, 0.6554]], "relaxed_in": "r²SCAN", "starting_structure": "a calculated one from the Alexandria database"}, "values": {"sites": {"Ga1": {"Vzz_1e21_V_per_m2": -4.19, "asymmetry": 0.7, "isotope": "69Ga", "quadrupole_coupling_size_MHz": 17.3, "highest_NQR_line_MHz": 9.35}, "Ga2": {"Vzz_1e21_V_per_m2": 3.65, "asymmetry": 0.34, "isotope": "69Ga", "quadrupole_coupling_size_MHz": 15.1, "highest_NQR_line_MHz": 7.7}, "Ga3": {"Vzz_1e21_V_per_m2": -4.35, "asymmetry": 0.74, "isotope": "69Ga", "quadrupole_coupling_size_MHz": 18.0, "highest_NQR_line_MHz": 9.79}, "Al1": {"Vzz_1e21_V_per_m2": 0.71, "asymmetry": 0.88, "Vzz_axis": "at 58° to its shortest bond (to Ga)", "isotope": "27Al", "quadrupole_coupling_size_MHz": 2.52, "highest_NQR_line_MHz": 0.679}, "Al2": {"Vzz_1e21_V_per_m2": -0.8, "asymmetry": 0.17, "Vzz_axis": "at 43° to its shortest bond (to Ga)", "isotope": "27Al", "quadrupole_coupling_size_MHz": 2.82, "highest_NQR_line_MHz": 0.842}}}, "ground_state": {"method": "r²SCAN", "program": "dft", "energy_above_hull_meV_per_atom": 135, "magnetic_order": "none"}, "notes_on_the_results": {"notes": ["By Löwdin's projections, Al1's p orbital along the axis of Vzz holds 0.61 electrons, and the two across it 0.66 each on average; Al2's p orbital along the axis of Vzz holds 0.65 electrons, and the two across it 0.61 each on average. These counts move charge from anions to cations, so they compare only between sites with like neighbours, and to about 0.03 electron. In our tests an imbalance of under 0.2 electron followed the gradient poorly.", "At Ga1, Ga2 and Ga3, a coarser mesh of k-points may change the gradient by up to a quarter, or by 0.04 × 10²¹ V/m² where it is small.", "Where the asymmetry is near 1, Vzz's sign and axis say little."]}, "run_times": {"this_property": ["r²SCAN single point with electric field gradients, 2 runs (11 atoms): 10 s (490 k-points) and 14 s (924 k-points) on 16 vCPUs (Intel Xeon).", "r²SCAN single point (11 atoms, 490 k-points): 15 s on 16 vCPUs (Intel Xeon).", "Together these used 10 vCPU-minutes."]}}